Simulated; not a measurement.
{"formula": "Rb(UO2)2(C2O4)2(OH)·2H2O", "space_group": "P2_1/m", "property": "band gap", "method": {"name": "HSE06, without phonons or spin–orbit coupling, but for the values that name the coupling", "program": "dft", "known_error": ""}, "notes": ["The change that spin–orbit coupling makes to the gap is from HSE06 made self-consistent with it.", "Coordinates of k are in the reciprocal axes of the conventional cell."], "caution": "The crystal's structure or ground state is in some doubt; see the notes after the results.", "values": {"band_gap_eV": 4.43, "gap_type": "direct", "valence_top_at": "Γ", "conduction_bottom_at": "Γ", "least_direct_gap_eV": 4.43, "band_gap_with_spin_orbit_eV": 4.11, "least_direct_gap_with_spin_orbit_eV": 4.11}, "structure": {"cell": {"a": 5.619, "b": 13.567, "c": 9.714, "beta": 95.76}, "sites": [["Rb", "2e", 0.0986, 0.25, 0.0899], ["U", "4f", 0.2854, 0.5892, 0.2622], ["H", "2e", 0.1172, 0.25, 0.4663], ["H", "2e", 0.363, 0.25, 0.3981], ["H", "2e", 0.4681, 0.25, 0.6231], ["H", "4f", 0.2938, 0.6942, 0.6439], ["C", "4f", 0.0187, 0.5478, 0.5416], ["C", "4f", 0.4549, 0.0514, 0.0173], ["O", "2e", 0.2885, 0.25, 0.4839], ["O", "2e", 0.6093, 0.25, 0.6939], ["O", "2e", 0.644, 0.25, 0.3008], ["O", "4f", 0.0163, 0.6285, 0.166], ["O", "4f", 0.0653, 0.052, 0.3444], ["O", "4f", 0.1325, 0.6153, 0.4878], ["O", "4f", 0.3248, 0.0565, 0.1145], ["O", "4f", 0.4424, 0.05, 0.6468], ["O", "4f", 0.4814, 0.6217, 0.0541]], "relaxed_in": "r²SCAN+U (U = 1 eV on uranium)", "starting_structure": "a calculated one from the Materials Project"}, "ground_state": {"method": "r²SCAN+U", "program": "dft", "energy_above_hull_meV_per_atom": 67, "band_gap_eV": 2.91, "band_gap_with_spin_orbit_eV": 2.52, "magnetic_order": "none"}, "notes_on_the_results": {"notes": ["The conduction bands are as low at the zone-boundary point k = (0, 0, 0.5), to within 0.01 eV.", "A uranyl group also absorbs light from about 2.5 eV (Skrodzki et al., 2018, Sci. Rep. 8, 11629), by an excitation within the group, which a band gap leaves out.", "The remaining notes are on the crystal's structure and ground state.", "The crystal's relaxation moved far from the starting structure.", "The ground state's band edges weren't searched for again with spin–orbit coupling, so its gap with that may be too wide."]}, "run_times": {"this_property": ["HSE06 single point with band energies, 2 runs (54 atoms, 20 k-points, bands at 7 k-points): 9.6 to 10 min each on 32 vCPUs (AMD EPYC).", "HSE06 single point with band energies (54 atoms, 6 k-points, bands at 7 k-points): 6.0 min on 16 vCPUs (AMD EPYC).", "r²SCAN single point, 2 runs (54 atoms): 17 s (20 k-points) and 27 s (60 k-points) on 16 vCPUs (AMD EPYC).", "r²SCAN single point with band energies, 2 runs (54 atoms, 20 k-points): 23 s (bands at 21 k-points) and 36 s (bands at 65 k-points) on 16 vCPUs (AMD EPYC).", "r²SCAN+SOC single point with band energies (54 atoms, 8 k-points, with a search for the band edges over many further k-points): 39 s on 16 vCPUs (AMD EPYC).", "HSE06+SOC single point with band energies (54 atoms, 6 k-points, bands at 2 k-points): 18 min on 32 vCPUs (Intel Xeon).", "Together these used 23 vCPU-hours.", "Of these, the runs added for a hybrid functional (methods run: HSE06) used 5.1 vCPU-hours.", "Of these, the runs added for HSE06 with spin–orbit coupling (methods run: r²SCAN, HSE06, r²SCAN+SOC, HSE06+SOC) used 17 vCPU-hours.", "A calculation may also rest on runs that weren't added for it."]}}